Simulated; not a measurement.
{"formula": "C6H10BaNiO11", "space_group": "Cc", "property": "orbital make-up of the electronic states", "method": {"name": "r²SCAN+U+rVV10 (U = 2.4 eV on Ni), with Löwdin's projections of the states", "program": "our DFT code", "known_error": "In our tests on eleven compounds of Cr to Ni, VASP's U, which acts on other orbitals than our DFT code's, gave the d states 1 to 9 points more of the valence edge, in one made the lowest empty state another band's, and moved the d states' centre up by up to 0.4 eV and the anion's p down by up to 0.6 in the five where those were compared, while another choice of orbitals often changes a share by 10 to 60% of itself."}, "notes": ["Our DFT code projects the states on free atoms' orbitals, made orthogonal by Löwdin's method, and our own script averages over energy, so counts and shares are approximate.", "A shell's centre is the mean energy of the middle 80% of its filled states, over all its element's atoms, and its marks are the means around their 10% and 90% points. Its count includes its share of the bonds, so a formally empty shell has one too.", "What a shell has below the lowest energy that is counted, as in the 2s bands of N, O and F, is left out, so its count can be short.", "Energies are from the valence-band top, and states are counted down to −12 eV, or −17 for Ba 5p. A shell may have gaps between its marks, so its centre is a mean and needn't be a level. Weight in a distant band can pull a mark far out, and the centre too.", "The U lowers the filled states of the shell that it acts on and raises the empty ones, so these figures depend on its size.", "The shares of the highest filled and the lowest empty state are means over any states that are degenerate with them. Those within 0.3 eV can differ, since a flatter band nearby can outweigh that state.", "The rest of the states lies in shells that aren't named, such as most elements' outer s, or in no orbital, as between the atoms. Most metals' empty p shells aren't projected on, so their neighbours' counts and shares take in part of that weight.", "The empty d shell of Ba is projected on for the shares, and not for the counts.", "The d shell of Ba is wide enough to take in part of the neighbours' states, so its weight in the filled states can be too high.", "These states are calculated without spin–orbit coupling, which would split Ba 5p.", "The remaining notes are on the crystal's structure and ground state.", "In our tests on oxides of divalent Mn or Ni, the gap in r²SCAN with a U was mostly too narrow, by up to 1.8 eV.", "r²SCAN+U+rVV10 can choose the wrong magnetic order, or give one to a crystal that really has none."], "caution": "The crystal's structure or ground state is in some doubt; see the notes after the results.", "values": {"filled_shells": {"Ba 5p": {"electrons_per_atom": 6.0, "centre_eV": -10.34, "lower_mark_eV": -10.6, "upper_mark_eV": -8.3}, "Ni 3d": {"electrons_per_atom": 8.2, "centre_eV": -2.03, "lower_mark_eV": -4.7, "upper_mark_eV": -0.5}, "H 1s": {"electrons_per_atom": 0.5, "centre_eV": -5.98, "lower_mark_eV": -8.2, "upper_mark_eV": -3.2}, "C 2p": {"electrons_per_atom": 2.1, "centre_eV": -5.52, "lower_mark_eV": -8.1, "upper_mark_eV": -2.2}, "O 2p": {"electrons_per_atom": 4.8, "centre_eV": -3.45, "lower_mark_eV": -7.5, "upper_mark_eV": -0.8}}, "shares_within_0.3_eV_of_the_valence_band_top_percent": {"O 2p": 72, "Ni 3d": 24, "C 2p": 1, "the rest": 2}, "shares_within_0.3_eV_of_the_conduction_band_bottom_percent": {"Ni 3d": 57, "C 2p": 16, "O 2p": 15, "H 1s": 5, "Ba 5d": 1, "the rest": 6}, "shares_of_the_highest_filled_state_percent": {"O 2p": 73, "Ni 3d": 23, "C 2p": 1, "the rest": 2}, "shares_of_the_lowest_empty_state_percent": {"C 2p": 32, "O 2p": 21, "Ni 3d": 18, "H 1s": 14, "Ba 5d": 5, "the rest": 10}, "other_spins_edge_below_the_valence_band_top_eV": 0.48, "other_spins_edge_above_the_conduction_band_bottom_eV": 0.04, "top_and_bottom_have_opposite_spins": true}, "structure": {"cell": {"a": 11.979, "b": 13.852, "c": 7.086, "beta": 90.87}, "sites": [["Ba", "4a", 0.0009, 0.0872, 0.0023], ["Ni", "4a", 0.2395, 0.2536, 0.1347], ["H", "4a", 0.048, 0.3238, 0.211], ["H", "4a", 0.0678, 0.1557, 0.6008], ["H", "4a", 0.1187, 0.4316, 0.9056], ["H", "4a", 0.1226, 0.325, 0.392], ["H", "4a", 0.1584, 0.4442, 0.6654], ["H", "4a", 0.296, 0.1011, 0.9543], ["H", "4a", 0.3685, 0.0587, 0.5537], ["H", "4a", 0.3705, 0.1835, 0.8757], ["H", "4a", 0.4057, 0.0885, 0.3197], ["H", "4a", 0.445, 0.3803, 0.0756], ["C", "4a", 0.1385, 0.2972, 0.7628], ["C", "4a", 0.1705, 0.4021, 0.7935], ["C", "4a", 0.2326, 0.0744, 0.3555], ["C", "4a", 0.2907, 0.4109, 0.8629], ["C", "4a", 0.3472, 0.1045, 0.4334], ["C", "4a", 0.3657, 0.2097, 0.4832], ["O", "4a", 0.0201, 0.0985, 0.6201], ["O", "4a", 0.1201, 0.2686, 0.5981], ["O", "4a", 0.1219, 0.3434, 0.2568], ["O", "4a", 0.1324, 0.2419, 0.9058], ["O", "4a", 0.1745, 0.1334, 0.2585], ["O", "4a", 0.2027, 0.0103, 0.8886], ["O", "4a", 0.32, 0.3595, 0.0027], ["O", "4a", 0.3446, 0.1553, 0.9936], ["O", "4a", 0.3413, 0.2742, 0.3631], ["O", "4a", 0.3554, 0.4679, 0.7822], ["O", "4a", 0.4112, 0.2303, 0.6401]], "relaxed_in": "r²SCAN+U+rVV10 (U = 2.4 eV on Ni)", "starting_structure": "a measured one from the Crystallography Open Database"}, "ground_state": {"method": "r²SCAN+U+rVV10", "program": "our DFT code", "energy_above_hull_meV_per_atom": 70, "magnetic_order": "ferromagnetic", "kind_of_order_is_decided_in_this_method": false}, "notes_on_the_results": {"notes": ["The highest energy at which Ba 5p holds most of the states is −10.20 eV, and the next band begins 1.10 eV above that.", "The remaining notes are on the crystal's structure and ground state.", "The magnetic order is undecided, since the lowest states are too close to rank with confidence."]}, "run_times": {"this_property": ["Our DFT code, r²SCAN+U+rVV10 single point with density of states, 2 runs (58 atoms, 36 k-points, 288-point k-mesh for the density of states, spin-polarised): 10 min each on 16 vCPUs (AMD EPYC).", "Of these, the runs added for the analysis of the shells (methods run: r²SCAN+U+rVV10) used 2.8 vCPU-hours.", "Of these, the runs added for the analysis of the band edges (methods run: r²SCAN+U+rVV10) used 2.8 vCPU-hours.", "A calculation may also rest on runs that weren't added for it."]}}